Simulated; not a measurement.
{"formula": "Mn5(AsO4)3Cl", "space_group": "P6_3/m", "property": "Bader charges", "method": {"name": "r²SCAN+U (U = 1.7 eV on Mn), with Bader's analysis of the density", "program": "our DFT code", "known_error": "In our tests on over 100 crystals, our DFT code's and VASP's mean charges of an element differed by 0.01 e in the median, and by about 0.3 e at most, in perchlorates, where our DFT code's match a calculation with all the electrons."}, "notes": ["Sites are numbered by element in the order of the structure's list, and are given only where an element's atoms differ by 0.05 e or more.", "A Bader charge is not an oxidation state: in a salt it's usually smaller, and in an alloy it also counts how the atoms share the space.", "Our own script averages the atoms' charges, and gives any maximum of the density on a bond between two like atoms of a non-metal or metalloid to those atoms.", "The remaining notes are on the crystal's structure and ground state.", "In our tests on oxides of divalent Mn or Ni, the gap in r²SCAN with a U was mostly too narrow, by up to 1.8 eV.", "r²SCAN+U can choose the wrong magnetic order, or give one to a crystal that really has none."], "values": {"mean_charges_e": {"Mn": 1.59, "As": 2.8, "O": -1.3, "Cl": -0.75}, "charges_of_unlike_sites_e": {"O1": -1.28, "O2": -1.33, "O3": -1.3}, "mean_basin_volumes_Å3": {"Mn": 10.5, "As": 7.6, "O": 13.7, "Cl": 25.1}}, "structure": {"cell": {"a": 9.906, "c": 6.234}, "sites": [["Mn", "4f", "1/3", "2/3", 0.0046], ["Mn", "6h", 0.2765, 0.0426, 0.25], ["As", "6h", 0.4074, 0.3843, 0.25], ["O", "6h", 0.1628, 0.6363, 0.25], ["O", "6h", 0.5389, 0.1453, 0.25], ["O", "12i", 0.0786, 0.3398, 0.538], ["Cl", "2a", 0, 0, 0.25]], "relaxed_in": "r²SCAN+U (U = 1.7 eV on Mn)", "starting_structure": "a measured one from the Crystallography Open Database"}, "ground_state": {"method": "r²SCAN+U", "program": "our DFT code", "energy_above_hull_meV_per_atom": 3, "magnetic_order": "antiferromagnetic"}, "run_times": {"this_property": ["Our DFT code, r²SCAN+U single point with Bader charges (42 atoms, 96 k-points, spin-polarised): 2.0 min on 16 vCPUs (AMD EPYC)."]}}